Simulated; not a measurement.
{"film": "amorphous In–Ga–Zn oxide (In:Ga:Zn = 1:3:6)", "defect": "none", "method": "Plane-wave PAW DFT in VASP 6.6.1, with the potentials In_d, Ga_d_GW, Zn, O and H, at 450 eV, in a periodic amorphous cell of about 72 metal atoms, made self-consistent at the one k-point (¼, ¼, ¼). Each run begins with a rough one in PBEsol, which in a charged cell gives a BRMIX warning, as it starts from neutral atoms. Every run is a single point at a structure that r²SCAN relaxed in our DFT code, in a cell that a learned potential had quenched. r²SCAN and LAK are meta-GGAs, and HSE06 is a screened hybrid. A shift is a core electron's binding energy, as XPS sees it, less its element's mean in the perfect cell. An initial-state shift has no hole, and is that of the depth of r²SCAN's 1s level, for the metals too. A shift with the hole comes from the cost in total energy of taking an electron from one atom's O 1s, In 3d, Ga 2p or Zn 2p shell and out of the cell, while the valence electrons relax, without spin, and the atoms and the other core electrons are held. That cost less the 1s level's depth is set against its mean over eight O, or two atoms of that metal, drawn at random from the perfect cell, and the difference is added to the initial-state shift. So a cell's drawn atoms of one element have the same mean shift in every method, and the methods' agreement on the metals is partly by construction. The crystals were relaxed in r²SCAN in VASP, and then run likewise. In, Ga and Zn count as bonded to O within 2.65, 2.35 and 2.5 Å, and to H within 2.45, 2.2 and 2.25, and H to O within 1.3.", "film's_making": "The film is modelled by 8 cubic, periodic and stoichiometric cells of 154 atoms, with no surface and no hydrogen of their own. A learned potential cooled each from a melt, at 10 K/ps from 1,900 to 700 K, at no pressure. r²SCAN relaxed the cells to zero pressure, though a cube keeps a shear stress of about 1 GPa, and aged them: it put a vacancy (neutral, and +2) or a proton at each O, or a hydride beside each metal atom, relaxed, undid that and relaxed again, and kept any form that was over 0.04 eV lower with no O–O or metal–metal bond. A wider search can still find lower ones. A sputtered or ALD film isn't made so, and its structure may differ.", "known_errors": "An initial-state shift can have the wrong sign beside a defect: in our first 450 or so defects, r²SCAN's hole added 0.4 to 1.0 eV at a hydroxyl, and took 0.3 to 1.0 eV from a metal with trapped electrons, 0.2 ± 0.1 from a hydride's metal and 0.1 ± 0.2 from an O beside a vacancy. Beside a charged defect that was alone, with no free carriers, the shifts would be roughly 0.2 eV higher for each positive charge and lower for each negative one, which can be 100% of them, and that isn't added. The few drawn atoms leave the zero of the shifts with a hole unsure by about 0.04 eV, or 8% of a shift of 0.5 eV. In five defects' cells, a cutoff of 600 eV or four k-points moved r²SCAN's shifts by at most 0.01 eV, or 2% of their mean size. Between gases, such shifts were within about 5% of those of PySCF with all electrons, though each metal had only two or three gases. No larger cell was tried, and no second code has repeated a film.", "lab_check": "Against hydroxyls' measured O 1s shifts in eight crystalline hydroxides and oxyhydroxides, r²SCAN's were 14% (0.16 eV) off on average, mostly too small, which passes our bar of 25%. LAK's and HSE06's were 12% off. In amorphous InGaZnO₄, ZnGa₂O₄ and ZnAl₂O₄, seven separations of O 1s from a metal's line, less the same in that metal's own oxide, were 92% (0.23 eV) off in r²SCAN, which misses that bar, though the sources themselves scatter by 0.1 to 0.3 eV. The shifts of metal–metal bonds in GaSe and InSe had the right sign and were 33% too small, but are too few for a test. No shift at a vacancy or a hydride was checked.", "series": "XPS shifts: perfect cells of amorphous In–Ga–Zn oxide (In:Ga:Zn = 1:3:6)", "cell": {"name": "cell 8", "atoms": "In7 Ga21 Zn42 O84", "side_Å": 12.48, "film's_density_g/cm³": 5.44}, "atoms": [{"line": "In 3d of atom 0", "neighbours": "O at 2.05, 2.07, 2.13, 2.16 and 2.17 Å; nearest metal Ga at 3.07 Å", "initial-state_shift_in_r²SCAN_eV": -0.31, "shift_with_the_hole_eV": {"r²SCAN": -0.29, "LAK": -0.31, "HSE06": -0.3}}, {"line": "In 3d of atom 4", "neighbours": "O at 2.06, 2.09, 2.11, 2.16 and 2.18 Å; nearest metal Zn at 3.07 Å", "initial-state_shift_in_r²SCAN_eV": 0.08, "shift_with_the_hole_eV": {"r²SCAN": 0.06, "LAK": 0.08, "HSE06": 0.07}}, {"line": "Ga 2p of atom 11", "neighbours": "O at 1.82, 1.84, 1.85 and 1.91 Å; nearest metal Ga at 3.02 Å", "initial-state_shift_in_r²SCAN_eV": 0.01, "shift_with_the_hole_eV": {"r²SCAN": 0.02, "LAK": 0.03, "HSE06": 0.01}}, {"line": "Ga 2p of atom 15", "neighbours": "O at 1.82, 1.85, 1.85 and 1.95 Å; nearest metal In at 3.05 Å", "initial-state_shift_in_r²SCAN_eV": 0.19, "shift_with_the_hole_eV": {"r²SCAN": 0.18, "LAK": 0.18, "HSE06": 0.19}}, {"line": "Zn 2p of atom 38", "neighbours": "O at 1.89, 1.96, 1.97 and 2.10 Å; nearest metal Zn at 2.88 Å", "initial-state_shift_in_r²SCAN_eV": -0.53, "shift_with_the_hole_eV": {"r²SCAN": -0.52, "LAK": -0.53, "HSE06": -0.53}}, {"line": "Zn 2p of atom 53", "neighbours": "O at 1.86, 1.95, 1.96 and 2.25 Å; nearest metal Ga at 2.75 Å", "initial-state_shift_in_r²SCAN_eV": -0.22, "shift_with_the_hole_eV": {"r²SCAN": -0.23, "LAK": -0.22, "HSE06": -0.22}}, {"line": "O 1s of atom 86", "neighbours_(and_how_many_O_each_metal_has)": "Ga at 1.86 Å (4 O), Ga at 1.90 Å (4 O), Zn at 2.05 Å (4 O), Zn at 2.10 Å (4 O)", "initial-state_shift_in_r²SCAN_eV": 1.15, "shift_with_the_hole_eV": {"r²SCAN": 1.3, "LAK": 1.3, "HSE06": 1.36}}, {"line": "O 1s of atom 99", "neighbours_(and_how_many_O_each_metal_has)": "Ga at 1.81 Å (4 O), Zn at 1.92 Å (4 O), Zn at 1.97 Å (4 O)", "initial-state_shift_in_r²SCAN_eV": -0.24, "shift_with_the_hole_eV": {"r²SCAN": -0.14, "LAK": -0.12, "HSE06": -0.14}}, {"line": "O 1s of atom 104", "neighbours_(and_how_many_O_each_metal_has)": "Zn at 1.94 Å (4 O), Zn at 1.96 Å (4 O), Zn at 1.97 Å (4 O), In at 2.36 Å (6 O)", "initial-state_shift_in_r²SCAN_eV": -0.29, "shift_with_the_hole_eV": {"r²SCAN": -0.41, "LAK": -0.42, "HSE06": -0.44}}, {"line": "O 1s of atom 105", "neighbours_(and_how_many_O_each_metal_has)": "Zn at 1.85 Å (3 O), Zn at 2.03 Å (4 O), Zn at 2.07 Å (4 O), In at 2.18 Å (5 O)", "initial-state_shift_in_r²SCAN_eV": 0.08, "shift_with_the_hole_eV": {"r²SCAN": -0.01, "LAK": -0.02, "HSE06": 0.01}}, {"line": "O 1s of atom 109", "neighbours_(and_how_many_O_each_metal_has)": "Zn at 1.90 Å (4 O), Zn at 1.97 Å (4 O), In at 2.11 Å (6 O)", "initial-state_shift_in_r²SCAN_eV": -0.87, "shift_with_the_hole_eV": {"r²SCAN": -1.02, "LAK": -1.02, "HSE06": -1.07}}, {"line": "O 1s of atom 110", "neighbours_(and_how_many_O_each_metal_has)": "Ga at 1.86 Å (4 O), Zn at 2.02 Å (4 O), Zn at 2.03 Å (4 O), Zn at 2.11 Å (4 O)", "initial-state_shift_in_r²SCAN_eV": 0.46, "shift_with_the_hole_eV": {"r²SCAN": 0.42, "LAK": 0.43, "HSE06": 0.45}}, {"line": "O 1s of atom 120", "neighbours_(and_how_many_O_each_metal_has)": "Ga at 1.85 Å (4 O), Zn at 1.93 Å (4 O), Zn at 2.03 Å (4 O)", "initial-state_shift_in_r²SCAN_eV": -0.17, "shift_with_the_hole_eV": {"r²SCAN": -0.17, "LAK": -0.15, "HSE06": -0.18}}, {"line": "O 1s of atom 152", "neighbours_(and_how_many_O_each_metal_has)": "Ga at 1.80 Å (4 O), Zn at 1.89 Å (4 O), Zn at 1.95 Å (4 O)", "initial-state_shift_in_r²SCAN_eV": -0.48, "shift_with_the_hole_eV": {"r²SCAN": -0.33, "LAK": -0.35, "HSE06": -0.35}}], "initial-state_shifts_of_all_its_atoms_in_r²SCAN_eV": {"In": {"atoms": 7, "standard_deviation": 0.27, "least": -0.44, "most": 0.38, "mean_by_neighbours,_where_three_or_more_have_them": {"the 6 with 5 O": 0.07}}, "Ga": {"atoms": 21, "standard_deviation": 0.28, "least": -0.53, "most": 0.66, "mean_by_neighbours,_where_three_or_more_have_them": {"the 20 with 4 O": 0.0}}, "Zn": {"atoms": 42, "standard_deviation": 0.31, "least": -0.53, "most": 0.83, "mean_by_neighbours,_where_three_or_more_have_them": {"the 3 with 3 O": 0.65, "the 36 with 4 O": -0.03, "the 3 with 5 O": -0.24}}, "O": {"atoms": 84, "standard_deviation": 0.39, "least": -0.87, "most": 1.15, "mean_by_neighbours,_where_three_or_more_have_them": {"the 14 with Ga2Zn": 0.1, "the 4 with Ga2Zn2": 0.65, "the 13 with GaZn2": -0.2, "the 12 with GaZn3": 0.2, "the 6 with InGaZn": -0.23, "the 5 with InGaZn2": 0.33, "the 4 with InZn2": -0.54, "the 7 with InZn3": -0.08, "the 3 with Zn3": -0.55, "the 6 with Zn4": 0.12}}}, "mean_binding_energy_of_O_1s_less_a_metal_line's,_less_the_same_in_its_crystalline_oxide_eV": {"In 3d, against In₂O₃": {"r²SCAN": 0.26, "LAK": 0.27, "HSE06": 0.2}, "Ga 2p, against β-Ga₂O₃": {"r²SCAN": -0.22, "LAK": -0.21, "HSE06": -0.26}, "Zn 2p, against ZnO": {"r²SCAN": -0.32, "LAK": -0.28, "HSE06": -0.28}}, "mean_seconds_for_one_hole_on_16_vCPUs,_with_the_last_two_starting_from_r²SCAN's_orbitals": {"the start in PBEsol": 223, "r²SCAN": 277, "LAK": 367, "HSE06": 2280}, "run_times": ["r²SCAN ground state, with core levels and field gradients, in VASP (154 atoms): 494 s on 16 vCPUs (AMD EPYC).", "single points with a core hole in r²SCAN, then LAK, then HSE06, in VASP, 14 runs (154 atoms): 2,129 to 5,009 s each on 16 vCPUs (AMD EPYC, Intel Xeon).", "LAK ground state, with core levels and field gradients, in VASP (154 atoms): 692 s on 16 vCPUs (AMD EPYC).", "HSE06 ground state, with core levels and field gradients, in VASP (154 atoms): 1,995 s on 16 vCPUs (Intel Xeon)."]}